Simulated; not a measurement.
{"formula": "Mn3Ge", "space_group": "I4/mmm", "property": "surface energy and work function", "of": {"face": "(1 0 1)", "terminations": ["Mn, with Mn at 0.83 Å and Ge at 1.67 Å beneath it as cut", "Mn, with Ge at 0.83 Å beneath it as cut"]}, "method": {"name": "r²SCAN on a slab", "program": "dft", "known_error": "In our r²SCAN tests on four faces of Fe and Ni, work functions were 0.25 to 1.0 eV too low, and Fe's mean surface energy matched measurement; other magnets' are untested."}, "notes": ["The slab was started in the crystal's magnetic order, and no other was tried at the face.", "The surface stress is rough: in our test on one face of a metal, it went from 0.8 to 1.9 N/m with the mesh and the thickness.", "The moments are sizes, for each element's outermost atoms, however deep those lie. Each is within a sphere whose radius is about 0.4 of its atom's shortest bond, so a change in that bond at the face changes the value by that alone.", "The cut breaks 39.0 Mn–Mn (2.62 to 2.65 Å) and 26.0 Mn–Ge (2.62 to 2.65 Å) bonds per nm², for the two new faces together.", "The slab's two sides differ, so its energy and stress are their means, and any pair of numbers is in the order of the terminations.", "The slab is bare and stoichiometric. A learned potential (PET-OMat) chose its cut and starting positions, from which r²SCAN relaxed it, with its middle held. A reconstruction may have been missed, and no other thickness was tried.", "The remaining notes are on the crystal's structure and ground state.", "r²SCAN can give a metal moments that are too large, or that the real one lacks, and can choose the wrong order.", "r²SCAN's large moments on Mn made several metals' volumes over 5% too large in our tests."], "structure": {"cell": {"a": 3.754, "c": 7.286}, "sites": [["Mn", "2a", 0, 0, 0], ["Mn", "4d", 0, 0.5, 0.25], ["Ge", "2b", 0, 0, 0.5]], "relaxed_in": "r²SCAN", "starting_structure": "a calculated one from the Open Quantum Materials Database", "slab": {"atoms": 16, "thickness_A": 13.3, "surface_cell": {"a": 3.75, "b": 4.51, "gamma": 114.6}}}, "values": {"mean_surface_energy_J_per_m2": 1.75, "work_function_eV": [4.14, 3.26], "mean_tensile_surface_stress_averaged_over_directions_N_per_m": 0.6, "outer_atoms_move_out_from_slab_middle_A": [{"Mn": 0.2}, {"Mn": 0.03}], "moment_within_spheres_of_topmost_atoms_μB": [{"Mn": 4.12}, {"Mn": 3.92}], "their_moment_within_spheres_in_the_crystal_μB": [{"Mn": 3.6}, {"Mn": 2.48}]}, "ground_state": {"method": "r²SCAN", "program": "dft", "energy_above_hull_meV_per_atom": 0, "magnetic_order": "ferrimagnetic"}, "notes_on_the_results": {"notes": ["Another cut of this face gives 1.72 J/m², as the mean of its two sides.", "Another cut of this face gives 1.87 J/m²."]}, "run_times": {"this_property": ["The learned potential PET-OMat, first guess at the structure, which DFT may not use (4 atoms): 9 s on 4 vCPUs (AMD EPYC).", "The learned potential PET-OMat, screening and relaxations of candidate slabs, 3 runs (at most 96 atoms): from 22 s (1 face) to 80 s (13 faces) on 16 vCPUs, summing to 2.3 min.", "r²SCAN relaxation in a fixed cell, 5 runs (spin-polarised, cell with vacuum): from 33 s (12 atoms, 100 k-points, 7 steps) to 2.9 min (32 atoms, 50 k-points, 8 steps) on 16 vCPUs (AMD EPYC), summing to 7.3 min.", "r²SCAN single point, 7 runs (spin-polarised): from 25 s (12 atoms, 225 k-points, cell with vacuum) to 2.7 min (32 atoms, 105 k-points, cell with vacuum) on 16 vCPUs (AMD EPYC), summing to 8.9 min.", "r²SCAN single point, 3 runs (4 atoms, spin-polarised): from 52 s (4,050 k-points) to 95 s (4,092 k-points) on 4 vCPUs (AMD EPYC), summing to 3.5 min.", "Together these used 5.2 vCPU-hours.", "These runs were for 5 cuts of its faces together."]}}